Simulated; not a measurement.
{"formula": "Ca6Ni2Sn", "space_group": "Immm", "property": "optical response and colour of a metal", "method": {"name": "r²SCAN", "program": "dft", "known_error": "In our tests on 21 metals, its reflectance near 633 nm missed the measured one by 4 percentage points in the median, but by 19 to 28 in copper, TiN and AuAl₂, and in an earlier test by 38 in VN."}, "notes": ["The spectrum is that of independent particles, without local fields or spin–orbit coupling. The free electrons' damping isn't calculated, but taken as 0.1 eV. The transitions between bands are smeared by 0.1 eV, and their lifetimes, which would smooth peaks and dips, are left out.", "A reflectance is a flat surface's at normal incidence, and the colour is that of its mirror reflection in daylight. They and ε are means over polarisations. The film is free-standing and has that mean ε, and the sunlight is AM1.5G. The sphere is far smaller than the wavelength, and a value for a range is a mean over photon energy. The dip is the lowest clear local minimum from 390 to 750 nm, and its place is only rough.", "The lowest plasmon is taken as the first energy at which ε₁ rises through zero with an ε₂ under 2, or under 5 if that zero is sharp. The strongest peak of energy loss can lie far higher. Over 8 eV ε₁ often grazes zero, so the plasmon can be many eV wide, and another zero could have counted. Its energy hasn't been tested against measurement."], "values": {"unscreened_plasma_energy_of_free_electrons_eV": 1.92, "least_unscreened_plasma_energy_over_polarisations_eV": 1.44, "polarisation_of_plasmon_and_onset": "along b", "lowest_plasmon_eV": 10.51, "interband_onset_eV": null, "reflectance_percent": {"450 nm": 53, "550 nm": 48, "633 nm": 49, "650 nm": 50}, "permittivity_at_633_nm": {"ε1": -1.1, "ε2": 14}, "dip_in_reflectance": {"wavelength_nm": 540, "reflectance_percent": 48}, "interband_ε2": {"0.5 eV": 45, "0.75 eV": 34, "1 eV": 25, "1.25 eV": 18, "1.5 eV": 17, "2 eV": 14, "3 eV": 7.9, "5 eV": 3.1}, "plasmonic_quality_−ε1/ε2_at_633_nm": 0.08, "colour_CIELAB": {"L*": 75, "a*": 2, "b*": -3, "C*": 4}, "sunlight_absorbed_by_an_opaque_piece_percent": 47, "daylight_through_a_10_nm_film_percent": 33, "width_of_hyperbolic_range_eV": 0.0, "absorption_of_a_small_sphere_in_water_um2_per_um3": {"400 to 700 nm": 23, "700 to 1350 nm": 7.7}, "mean_interband_ε2_from_800_to_2500_nm": 27}, "structure": {"cell": {"a": 9.709, "b": 9.869, "c": 10.533}, "sites": [["Ca", "8l", 0, 0.295, 0.235], ["Ca", "8m", 0.196, 0, 0.1763], ["Ca", "8n", 0.2899, 0.3158, 0], ["Ni", "4g", 0, 0.1178, 0], ["Ni", "4i", 0, 0, 0.3914], ["Sn", "2b", 0, 0.5, 0.5], ["Sn", "2d", 0.5, 0, 0.5]], "relaxed_in": "r²SCAN", "starting_structure": "a calculated one from the Alexandria database"}, "ground_state": {"method": "r²SCAN", "program": "dft", "energy_above_hull_meV_per_atom": 67, "magnetic_order": "none"}, "notes_on_the_results": {"notes": ["The free electrons' plasma energy is 1.92 eV (1.5 along a, 2.6 along b and 1.4 along c). The plasmon is given for light polarised along b, where the crystal conducts best. With the transitions between bands, the lowest plasmon lies at 10.51 eV, where that polarisation's ε₁ rises through zero and ε₂, with the free electrons' part, is 0.45.", "For light polarised along b, the ε₂ of the transitions between bands is already over 1 at 0.3 eV, the lowest energy that is looked at, so no onset is given. A clear window, in which it stays under 1 just above the plasmon, is looked for only where the plasmon lies under 5 eV.", "The absorption of a small sphere of it in water has no strong, clear peak between 0.5 and 5 eV, but rises to 117 μm² per μm³ by 5 eV. The sphere's plasmon needs ε₁ near −3.5 and a small ε₂.", "From 0.3 eV, the lowest energy that is looked at, to 1.44 eV, ε₁ is negative for one polarisation and positive for another, and that is the widest of several such stretches. But to count as hyperbolic it has to be larger in size than ε₂ in both, and no such range is 0.05 eV wide. Within that stretch it comes nearest at 0.72 eV, where ε is 6.5 + 26i along a, −25 + 38i along b and 18 + 41i along c."]}, "run_times": {"this_property": ["r²SCAN single point with independent-particle optics (18 atoms, 5×5×5 k-mesh, 328 bands, k·p interpolation between the k-points): 2.2 min on 16 vCPUs (Intel Xeon)."]}}